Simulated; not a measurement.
{"material": "amorphous Si₀.₉B₀.₁O₁.₉₅ on monolayer WSe₂", "family": "amorphous insulators on monolayer channels", "design": {"channel": "WSe2", "host": "Si", "guest": "B", "share": 0.1, "nitrogen": 0}, "what": "one cell of amorphous Si₀.₉B₀.₁O₁.₉₅", "formula": "B4O78Si36", "method": "Quenched from the melt with the learned potential PET-MAD, which also gave the vibrations, and relaxed with its cell in r²SCAN (our DFT code). The gap with vibrations is from one snapshot, so its difference from the gap at rest is noisy. A gap is at Γ. It passes over one filled level for every 20 anions, and up to as many empty ones that are spread over fewer than ten atoms. The optical permittivity is from r²SCAN in VASP.", "check_against_measurements": {"summary": "This method failed its check, against 20 barriers for holes by photoemission on MoS₂ and WS₂ of one or more layers. A change of insulator was 1.31 eV off (root mean square), where 0.5 was allowed and predicting no change gives 1.28. The values were 1.0 eV off, and the worst, one each of TiO₂ and ZnO, 2.5 eV. Three changes of channel on silica were 0.95 eV off, against 0.57. Six conduction edges by internal photoemission were from 0.4 eV too low to 1.4 eV too high. These figures are from before hydrogen was tethered to the anions in the melt. The channel's gap, which the barrier for electrons subtracts, is unchecked, as are the density, the permittivity and the bonds.", "properties": {}}, "caveats": ["By our own rule, a cell is partly crystallised if its cations' strongest Bragg peak is over half a perfect crystal's. Glassy ones have 0.15 to 0.4 of it, and some lie between.", "The hybrid's gaps of these glasses can miss those of real films by about 2 eV either way. Silica's is 9.9 eV against a measured 8.9 (Afanas'ev and Stesmans, 2000)."], "quench_ps": 13.8, "partly_crystallised": false, "density_g_cm3": 2.228, "optical_permittivity_zz": 2.149, "gap_ev": {"r2scan": 5.853, "hse06": 7.002, "dielectric_dependent_pbe0": 10.07, "dielectric_dependent_pbe0_with_vibrations": 9.952}, "cations": {"B": {"anions_around": 3.25, "median_bond_angstrom": 1.379}, "Si": {"anions_around": 4.0, "median_bond_angstrom": 1.621}}, "largest_force_left_ev_angstrom": 0.049, "structure_from_learned_potential": {"lattice_angstrom": [[12.002, 0.0, 0.0], [0.0, 12.002, 0.0], [0.0, 0.0, 12.002]], "sites_fractional": [["Si", 0.3839, 0.0105, 0.2612], ["O", 0.1087, 0.925, 0.6334], ["Si", 0.1983, 0.555, 0.2025], ["O", 0.6501, 0.1508, 0.2404], ["O", 0.9567, 0.4123, 0.3149], ["O", 0.7071, 0.7831, 0.6173], ["O", 0.2155, 0.4407, 0.2751], ["Si", 0.7208, 0.4185, 0.0685], ["O", 0.5939, 0.4633, 0.3811], ["B", 0.6597, 0.7903, 0.2061], ["O", 0.6074, 0.5825, 0.562], ["O", 0.4434, 0.128, 0.222], ["O", 0.6956, 0.9758, 0.7321], ["O", 0.9706, 0.6247, 0.9622], ["Si", 0.4805, 0.9981, 0.9561], ["O", 0.0616, 0.2683, 0.792], ["O", 0.0602, 0.2699, 0.1586], ["O", 0.7606, 0.6427, 0.9326], ["O", 0.0474, 0.8286, 0.8109], ["O", 0.8599, 0.6071, 0.3277], ["O", 0.3216, 0.9665, 0.1483], ["O", 0.2438, 0.4, 0.7787], ["O", 0.2056, 0.5208, 0.59], ["O", 0.6377, 0.4658, 0.9733], ["O", 0.6373, 0.3648, 0.5752], ["Si", 0.0913, 0.5688, 0.9588], ["Si", 0.31, 0.3421, 0.276], ["O", 0.0109, 0.0561, 0.7662], ["Si", 0.5335, 0.7716, 0.021], ["Si", 0.0964, 0.5979, 0.5601], ["Si", 0.0958, 0.7433, 0.3483], ["O", 0.4367, 0.3838, 0.2568], ["Si", 0.6425, 0.0896, 0.7822], ["O", 0.5483, 0.0144, 0.0744], ["O", 0.0584, 0.6483, 0.6807], ["O", 0.1874, 0.2923, 0.9722], ["Si", 0.782, 0.1312, 0.2206], ["Si", 0.5921, 0.7388, 0.564], ["O", 0.3993, 0.738, 0.335], ["O", 0.7269, 0.1448, 0.8738], ["O", 0.1649, 0.6525, 0.8803], ["Si", 0.8556, 0.622, 0.0286], ["Si", 0.0907, 0.1581, 0.7223], ["O", 0.4308, 0.7548, 0.1033], ["Si", 0.6638, 0.4677, 0.493], ["O", 0.1442, 0.5387, 0.0787], ["O", 0.3054, 0.2732, 0.3926], ["O", 0.5433, 0.6628, 0.9423], ["Si", 0.6145, 0.231, 0.5569], ["O", 0.4091, 0.5185, 0.6887], ["B", 0.4911, 0.8149, 0.3508], ["O", 0.8101, 0.043, 0.3195], ["O", 0.5658, 0.7737, 0.2633], ["B", 0.2915, 0.0833, 0.6718], ["Si", 0.4287, 0.6788, 0.2161], ["Si", 0.363, 0.2422, 0.5101], ["Si", 0.9842, 0.2868, 0.2706], ["Si", 0.1263, 0.7234, 0.7723], ["Si", 0.1447, 0.3509, 0.8588], ["O", 0.7054, 0.1756, 0.4744], ["O", 0.78, 0.3082, 0.0186], ["Si", 0.2386, 0.8836, 0.6353], ["Si", 0.7901, 0.0722, 0.4507], ["Si", 0.5242, 0.5833, 0.6857], ["O", 0.9072, 0.1074, 0.5039], ["O", 0.0961, 0.0204, 0.4382], ["O", 0.3185, 0.9748, 0.6954], ["O", 0.9696, 0.7871, 0.3231], ["O", 0.6488, 0.4007, 0.1812], ["O", 0.5243, 0.579, 0.2078], ["O", 0.1194, 0.7018, 0.4761], ["O", 0.2782, 0.2672, 0.1698], ["O", 0.5468, 0.8005, 0.4603], ["O", 0.9991, 0.5277, 0.4971], ["O", 0.4674, 0.9306, 0.3268], ["O", 0.8897, 0.8948, 0.6737], ["O", 0.6517, 0.7883, 0.091], ["O", 0.1141, 0.6366, 0.2688], ["Si", 0.549, 0.4569, 0.2535], ["O", 0.7872, 0.1026, 0.0867], ["O", 0.5924, 0.2115, 0.044], ["Si", 0.555, 0.1296, 0.1475], ["Si", 0.6421, 0.5818, 0.9067], ["O", 0.3396, 0.3457, 0.5913], ["O", 0.2842, 0.042, 0.3457], ["O", 0.6182, 0.1738, 0.6792], ["O", 0.1907, 0.0983, 0.0728], ["O", 0.2223, 0.1363, 0.7452], ["O", 0.352, 0.0408, 0.9698], ["O", 0.7955, 0.4695, 0.473], ["O", 0.6158, 0.5507, 0.7767], ["O", 0.8216, 0.5055, 0.0887], ["O", 0.8618, 0.2366, 0.2438], ["O", 0.238, 0.769, 0.707], ["O", 0.318, 0.6057, 0.188], ["O", 0.0813, 0.1843, 0.59], ["Si", 0.0352, 0.1336, 0.4739], ["Si", 0.7218, 0.1886, 0.0008], ["O", 0.0695, 0.4549, 0.8926], ["O", 0.7462, 0.9649, 0.5171], ["O", 0.5284, 0.0652, 0.8488], ["O", 0.1714, 0.8503, 0.3212], ["Si", 0.8675, 0.7251, 0.2613], ["O", 0.2706, 0.8875, 0.5056], ["Si", 0.206, 0.9507, 0.4043], ["Si", 0.7614, 0.9065, 0.6368], ["Si", 0.9063, 0.504, 0.4009], ["B", 0.2866, 0.0349, 0.0641], ["O", 0.4955, 0.2229, 0.4956], ["O", 0.0437, 0.2226, 0.3734], ["O", 0.3209, 0.1295, 0.5721], ["O", 0.5046, 0.7155, 0.6655], ["Si", 0.1747, 0.232, 0.0927], ["O", 0.8807, 0.7075, 0.1286], ["O", 0.5022, 0.8682, 0.9324], ["Si", 0.294, 0.448, 0.663], ["Si", 0.0099, 0.9268, 0.7246], ["O", 0.756, 0.7995, 0.2673]]}, "structure_after_r2scan": {"lattice_angstrom": [[11.995, 0.317, -0.215], [0.317, 12.174, 0.176], [-0.215, 0.176, 11.764]], "sites_fractional": [["Si", 0.3934, 0.9954, 0.2525], ["O", 0.1059, 0.9194, 0.6312], ["Si", 0.1914, 0.554, 0.2004], ["O", 0.646, 0.1502, 0.2486], ["O", 0.9539, 0.4156, 0.3202], ["O", 0.705, 0.7902, 0.63], ["O", 0.2363, 0.4491, 0.2812], ["Si", 0.7164, 0.4242, 0.0761], ["O", 0.5824, 0.4758, 0.3845], ["B", 0.66, 0.7907, 0.1995], ["O", 0.6132, 0.5856, 0.567], ["O", 0.4407, 0.1178, 0.2235], ["O", 0.6882, 0.9775, 0.7426], ["O", 0.9636, 0.6133, 0.9575], ["Si", 0.4692, 0.0162, 0.9529], ["O", 0.0747, 0.2691, 0.7748], ["O", 0.0521, 0.2791, 0.1614], ["O", 0.7532, 0.6434, 0.9329], ["O", 0.0549, 0.8301, 0.8182], ["O", 0.8568, 0.6184, 0.331], ["O", 0.3224, 0.9656, 0.1376], ["O", 0.2564, 0.3947, 0.7824], ["O", 0.2042, 0.5164, 0.5922], ["O", 0.6226, 0.4872, 0.993], ["O", 0.6434, 0.3693, 0.5766], ["Si", 0.0869, 0.5585, 0.9541], ["Si", 0.3174, 0.3374, 0.2787], ["O", 0.0274, 0.057, 0.7686], ["Si", 0.521, 0.7851, 0.0131], ["Si", 0.094, 0.5982, 0.5636], ["Si", 0.0941, 0.738, 0.3425], ["O", 0.447, 0.3631, 0.2604], ["Si", 0.6351, 0.0936, 0.7856], ["O", 0.5491, 0.0258, 0.0678], ["O", 0.0605, 0.6534, 0.6832], ["O", 0.1799, 0.2924, 0.9716], ["Si", 0.7794, 0.1408, 0.2287], ["Si", 0.5962, 0.7401, 0.5699], ["O", 0.4102, 0.7311, 0.3258], ["O", 0.7151, 0.1464, 0.8811], ["O", 0.1636, 0.6454, 0.8897], ["Si", 0.853, 0.6153, 0.0283], ["Si", 0.1068, 0.1527, 0.7199], ["O", 0.4266, 0.7562, 0.0983], ["Si", 0.6636, 0.4737, 0.4941], ["O", 0.136, 0.5187, 0.0795], ["O", 0.3072, 0.2638, 0.3947], ["O", 0.5377, 0.6855, 0.9265], ["Si", 0.6246, 0.239, 0.5563], ["O", 0.4117, 0.517, 0.6802], ["B", 0.5087, 0.7953, 0.3372], ["O", 0.8217, 0.053, 0.3285], ["O", 0.5896, 0.7388, 0.2665], ["B", 0.3059, 0.0747, 0.6738], ["Si", 0.4119, 0.6722, 0.2043], ["Si", 0.3748, 0.2381, 0.5146], ["Si", 0.9741, 0.2916, 0.2728], ["Si", 0.129, 0.7221, 0.7784], ["Si", 0.1492, 0.35, 0.8493], ["O", 0.724, 0.186, 0.4826], ["O", 0.7636, 0.3162, 0.0124], ["Si", 0.2376, 0.8748, 0.6384], ["Si", 0.8001, 0.0739, 0.462], ["Si", 0.522, 0.5836, 0.6832], ["O", 0.9224, 0.0869, 0.5184], ["O", 0.1056, 0.0117, 0.4218], ["O", 0.3192, 0.9629, 0.6925], ["O", 0.9692, 0.7916, 0.3149], ["O", 0.6543, 0.4025, 0.1941], ["O", 0.4938, 0.5618, 0.1931], ["O", 0.1172, 0.6975, 0.4746], ["O", 0.2728, 0.2732, 0.1712], ["O", 0.5546, 0.795, 0.4555], ["O", 0.9949, 0.5314, 0.504], ["O", 0.4913, 0.9095, 0.2949], ["O", 0.8878, 0.9043, 0.6886], ["O", 0.6383, 0.805, 0.084], ["O", 0.1013, 0.6278, 0.2682], ["Si", 0.5434, 0.4509, 0.2549], ["O", 0.7834, 0.1131, 0.094], ["O", 0.5822, 0.2218, 0.0506], ["Si", 0.5509, 0.1319, 0.1506], ["Si", 0.6331, 0.5923, 0.9098], ["O", 0.3462, 0.3409, 0.5932], ["O", 0.3019, 0.0119, 0.348], ["O", 0.6208, 0.1794, 0.6794], ["O", 0.1825, 0.1062, 0.0839], ["O", 0.2396, 0.1306, 0.7476], ["O", 0.3439, 0.0707, 0.9709], ["O", 0.7931, 0.4739, 0.4696], ["O", 0.6109, 0.5474, 0.7828], ["O", 0.8224, 0.5005, 0.0921], ["O", 0.8501, 0.2497, 0.2446], ["O", 0.2411, 0.7631, 0.7175], ["O", 0.2896, 0.6307, 0.174], ["O", 0.1018, 0.1663, 0.5825], ["Si", 0.0422, 0.1182, 0.471], ["Si", 0.7103, 0.1978, 0.0051], ["O", 0.0706, 0.4563, 0.8731], ["O", 0.7434, 0.9731, 0.5251], ["O", 0.5155, 0.0778, 0.8411], ["O", 0.1752, 0.8354, 0.3127], ["Si", 0.8659, 0.7324, 0.2564], ["O", 0.2689, 0.8656, 0.5081], ["Si", 0.2128, 0.9312, 0.3967], ["Si", 0.7576, 0.9109, 0.6483], ["Si", 0.9035, 0.5096, 0.4029], ["B", 0.2806, 0.0474, 0.0632], ["O", 0.5065, 0.2307, 0.4893], ["O", 0.0321, 0.2145, 0.3741], ["O", 0.3498, 0.1241, 0.5811], ["O", 0.5025, 0.7158, 0.6636], ["Si", 0.1661, 0.2389, 0.097], ["O", 0.8777, 0.7014, 0.1249], ["O", 0.4764, 0.887, 0.9306], ["Si", 0.3009, 0.443, 0.6632], ["Si", 0.0139, 0.9304, 0.7288], ["O", 0.7596, 0.8185, 0.2504]]}, "run_times": ["r²SCAN and HSE06 on the channel in our DFT code, 2 runs (3 to 12 atoms): 24 to 45 s each on 16 vCPUs (AMD EPYC, Intel Xeon).", "melt, quench and vibrations of the glass with PET-MAD, 6 runs (118 atoms): 2,269 to 2,342 s each on 4 vCPUs (AMD EPYC).", "r²SCAN relaxation of the glass in our DFT code, 6 runs (118 atoms): 123 to 298 s each on 16 vCPUs (AMD EPYC).", "levels of the glass in our DFT code, once with HSE06 and twice with dielectric-dependent PBE0, 6 runs (118 atoms): 240 to 403 s each on 16 vCPUs (AMD EPYC, Intel Xeon).", "melt and quench of the film with PET-MAD, 16 runs (142 atoms): 2,464 to 4,456 s each on 4 vCPUs (AMD EPYC).", "relaxation of the sheet on the film with PET-MAD and D3, 16 runs (178 atoms): 464 to 859 s each on 4 vCPUs (AMD EPYC).", "r²SCAN+rVV10 relaxation of the stack in our DFT code, 16 runs (178 atoms): 74 to 267 s each on 16 vCPUs (AMD EPYC, Intel Xeon)."]}